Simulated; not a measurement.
{"formula": "Zn2SnSiAs4", "space_group": "I-4", "property": "point defect", "of": {"defect": "Li on Zn's site", "site": ["Zn", "2c", 0, 0.5, 0.25]}, "method": {"name": "DD-RSH-CAM supercell at one k-point, with the atoms held where r²SCAN left them after a search in PBEsol, and corrected for its size", "program": "VASP 6.6.1, with our DFT code for the band gap and the permittivities, and pydefect 0.10.1 for the correction", "known_error": "Four deep acceptors' levels were 0.4 to 1.2 eV deeper than measured."}, "notes": ["Charges from +1 to −1 were calculated, in a supercell of 48 atoms whose images lie 10.7 Å apart. There, at one mean-value k-point, away from Γ, VASP relaxed nine defect structures with PBEsol, and then, with r²SCAN, the best at each charge that the defect held. A relaxation stops, often at its first step in the second functional, once it is predicted to gain under 4 meV more in the first or 8 meV in the second, and that gain is counted. One that runs out of steps may have up to 50 meV left. The size correction (after Kumagai and Oba) uses a static permittivity of 14.0 to 14.2 by axis. Of two sites it is on the one that is lowest at a charge of −1, by 0.14 eV in PBEsol. Its other charges were started only there, and on another site its levels may differ.", "Only the nearest neighbours are listed, so longer bonds may be left out.", "A shallow level's depth isn't the hybrid's own, since the model takes its mass and permittivity from the study in r²SCAN."], "caution": "Some of these results are doubtful; see the notes after them.", "values": {"host_band_gap_eV": 1.49, "stable_charges": [0, -1], "transition_levels": [{"charges": "0/-1", "above_valence_band_eV": 0.02, "below_conduction_band_eV": 1.47, "kind": "shallow acceptor"}]}, "structure": {"cell": {"a": 5.733, "c": 11.356}, "sites": [["Zn", "2a", 0, 0, 0], ["Zn", "2c", 0, 0.5, 0.25], ["Sn", "2b", 0, 0, 0.5], ["Si", "2d", 0, 0.5, 0.75], ["As", "8g", 0.2297, 0.2454, 0.8672]], "relaxed_in": "r²SCAN", "starting_structure": "a calculated one from the Open Quantum Materials Database"}, "ground_state": {"method": "r²SCAN", "program": "our DFT code", "energy_above_hull_meV_per_atom": 7, "magnetic_order": "none"}, "notes_on_the_results": {"notes": ["VASP then ran DD-RSH-CAM on two of the defect's structures and on the perfect cell, with the atoms held. Those are the states that were stable in r²SCAN or might become so, and the hybrid hasn't tested any other charge. The valence-band top is the perfect cell's highest level, moved by r²SCAN's step from its k-point to the true top, and the gap of 1.5 eV is DD-RSH-CAM's by our DFT code. These values leave out spin–orbit coupling, which narrows the ground state's gap by 0.10 eV. DD-RSH-CAM's share of exact exchange falls from 100% at short range to 8% at long range, which is the inverse of the crystal's electronic permittivity, and is half way between at 0.4 Å.", "As the Fermi level rises through the gap, the defect's charge goes from 0 to −1. (0/−1) is shallow: no deeper state of its hole was found, and a hydrogen-like model with a calculated band mass of 0.36 free-electron masses binds it by roughly 0.024 eV. No positive state was found to be stable in the gap.", "Counting from the valence-band top, the study from r²SCAN's energies, in HSE06's gap of 1.4 eV, has (0/−1) shallow, about 0.024 eV from the valence-band top by a hydrogen-like model.", "At a charge of −1, it has 4 As at 2.47 to 2.49 Å, where Zn had 4 As at 2.48 Å.", "In DD-RSH-CAM some of the charge is in a band at a charge of 0, so that state is left out.", "These further numbers aren't settled. A state at a charge of 0 isn't counted, since some of the charge is in a band. If it is counted, then by DD-RSH-CAM's own states, at 0 and −1, (0/−1) lies 0.15 eV above the valence-band top. The energy of so spread a hole depends on the cell. At its one k-point, the perfect crystal's highest filled level lies 0.16 eV below the valence-band top, and the hole gains up to 0.15 eV by exchange with itself.", "The remaining notes are on the crystal's structure and ground state.", "At its size, the gap in r²SCAN is typically 20 to 40% too narrow, by our tests, and can be under half the real one."]}, "run_times": {"this_property": ["Our DFT code, r²SCAN DFPT permittivity and Born charges with their ground state (8 atoms, 128 k-points, further k-points of its own for the field's response): 65 s on 16 vCPUs (AMD EPYC).", "Our DFT code, RPA@r²SCAN dielectric matrix at one q-point with its ground state (8 atoms, 4 k-points, 778 empty bands, 150 eV screening cutoff): 14 s on 16 vCPUs (AMD EPYC).", "Our DFT code, DD-RSH-CAM single point (8 atoms, 75 k-points): 53 s on 16 vCPUs (AMD EPYC).", "Our DFT code, DD-RSH-CAM's screened stand-in single point with band energies (8 atoms, 75 k-points, bands at 3 k-points): 75 s on 16 vCPUs (AMD EPYC).", "Our DFT code, r²SCAN single point (8 atoms, 4×4×4 k-mesh): 9 s on 4 vCPUs (AMD EPYC).", "Our DFT code, HSE06 single point with band energies (8 atoms, 75 k-points, bands at 3 k-points): 60 s on 16 vCPUs (AMD EPYC).", "Our DFT code, r²SCAN single point with band energies (8 atoms, 5×5×5 k-mesh, bands at 4 k-points): 12 s on 4 vCPUs (AMD EPYC).", "Our DFT code, r²SCAN DFPT Γ-point phonons, permittivity and Born charges with their ground state (8 atoms, 128 k-points, further k-points of its own for the field's response): 63 s on 16 vCPUs (AMD EPYC).", "pydefect, finite-size charge corrections, 9 runs: 2 s each on 4 vCPUs (AMD EPYC), summing to 18 s.", "Its runs, timed or not, include those on the perfect crystal, and the semilocal search for the defect's structures."]}}